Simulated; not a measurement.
{"formula": "VNi6Rh", "space_group": "Amm2", "property": "Bader charges", "method": {"name": "r²SCAN, with Bader's analysis of the density", "program": "our DFT code", "known_error": "In our tests on over 100 crystals, our DFT code's and VASP's mean charges of an element differed by 0.01 e in the median, and by about 0.3 e at most, in perchlorates, where our DFT code's match a calculation with all the electrons."}, "notes": ["Sites are numbered by element in the order of the structure's list, and are given only where an element's atoms differ by 0.05 e or more.", "A Bader charge is not an oxidation state: in a salt it's usually smaller, and in an alloy it also counts how the atoms share the space.", "Our own script averages the atoms' charges, and gives any maximum of the density on a bond between two like atoms of a non-metal or metalloid to those atoms.", "Electrons between the atoms, as in an electride, count as an atom's unless the density has a maximum there.", "The remaining notes are on the crystal's structure and ground state.", "r²SCAN can give a metal moments that are too large, or that the real one lacks, and can choose the wrong order."], "structure": {"cell": {"a": 4.082, "b": 4.988, "c": 8.808}, "sites": [["V", "2a", 0, 0, 0], ["Ni", "2b", 0.5, 0, 0.1623], ["Ni", "2b", 0.5, 0, 0.6667], ["Ni", "4d", 0, 0.2485, 0.7505], ["Ni", "4e", 0.5, 0.2485, 0.9094], ["Rh", "2a", 0, 0, 0.5017]], "relaxed_in": "r²SCAN", "starting_structure": "a calculated one from the Alexandria database"}, "values": {"mean_charges_e": {"V": 1.16, "Ni": -0.11, "Rh": -0.53}, "charges_of_unlike_sites_e": {"Ni1": -0.17, "Ni2": 0.1, "Ni3": -0.14, "Ni4": -0.14}, "mean_basin_volumes_Å3": {"V": 9.1, "Ni": 11.0, "Rh": 14.7}}, "ground_state": {"method": "r²SCAN", "program": "our DFT code", "energy_above_hull_meV_per_atom": 83, "magnetic_order": "ferrimagnetic"}, "run_times": {"this_property": ["Our DFT code, r²SCAN single point with Bader charges (8 atoms, 960 k-points, spin-polarised): 86 s on 16 vCPUs (AMD EPYC)."]}}